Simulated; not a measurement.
{"formula": "Cs2NaMnF6", "space_group": "C2/m", "property": "band gap", "method": {"name": "HSE06, without phonons or spin–orbit coupling", "program": "dft", "known_error": "In our tests on 44 magnetic insulators of 3d metals, HSE06 missed the measured gap, mostly an edge of absorption, by 0.7 eV on average, and was usually too wide."}, "notes": ["Excitations within a partly filled d shell can absorb light far below this gap.", "Coordinates of k are in the reciprocal axes of the conventional cell.", "The remaining notes are on the crystal's structure and ground state.", "r²SCAN+U can choose the wrong magnetic order, or give one to a crystal that really has none.", "With a U, an order of the d orbitals can distort a crystal far more than it really does."], "caution": "The crystal's structure or ground state is in some doubt; see the notes after the results.", "structure": {"cell": {"a": 11.012, "b": 6.161, "c": 10.757, "beta": 109.4}, "sites": [["Cs", "4i", 0.1358, 0, 0.383], ["Cs", "4i", 0.2778, 0, 0.8484], ["Na", "4i", 0.4114, 0, 0.2107], ["Mn", "2a", 0, 0, 0], ["Mn", "2d", 0, 0.5, 0.5], ["F", "4i", 0.1986, 0, 0.112], ["F", "4i", 0.3894, 0, 0.6253], ["F", "8j", 0.032, 0.2166, 0.8921], ["F", "8j", 0.1021, 0.2878, 0.6116]], "relaxed_in": "r²SCAN+U (U = 1.7 eV on Mn)", "starting_structure": "a calculated one from the Materials Project"}, "values": {"band_gap_eV": 3.48, "gap_type": "direct", "valence_top_at": "zone-boundary point k = (0.5, 0.5, −0.5)", "conduction_bottom_at": "zone-boundary point k = (0.5, 0.5, −0.5)", "least_direct_gap_eV": 3.48, "sizes_of_the_largest_moments_within_atomic_spheres_μB": {"Mn": 3.31}}, "ground_state": {"method": "r²SCAN+U", "program": "dft", "energy_above_hull_meV_per_atom": 0, "band_gap_eV": 1.64, "magnetic_order": "ferromagnetic", "kind_of_order_is_decided_in_this_method": false}, "notes_on_the_results": {"notes": ["Both edges belong to the majority spin.", "The valence bands are as high at Γ, to within 0.01 eV.", "The remaining notes are on the crystal's structure and ground state.", "The crystal's relaxation began in space group R-3m with 20 atoms in the primitive cell, and didn't keep that symmetry.", "The magnetic order is undecided, since the lowest states are too close to rank with confidence."]}, "run_times": {"this_property": ["HSE06 single point with band energies (20 atoms, 24 k-points, bands at 5 k-points, spin-polarised): 60 s on 16 vCPUs (AMD EPYC)."]}}